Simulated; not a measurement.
{"formula": "Sr2RuO4", "space_group": "I4/mmm", "property": "relaxed structure and ground state", "method": {"name": "rVV10", "program": "VASP 6.6.1", "in_general": "The crystal is relaxed with density functional theory in VASP, a plane-wave PAW code, using rVV10, a nonlocal van der Waals functional, with spin. DFT starts from a learned potential's guess (PET-MAD or PET-OMat) where that lies near the starting structure, and from the starting structure too where the guess goes far. A few collinear magnetic orders are tried wherever a moment survives, and the relaxation keeps the starting symmetry unless such an order lowers it. All this is at 0 K, for perfectly ordered crystals, without zero-point energy, spin–orbit coupling or a Hubbard U. VASP gives the energies, forces and stresses, and our own optimiser moves the atoms and the cell, with the stress corrected for the finite cutoff.", "caveats": ["The ground state's runs didn't search the filling of the open d or f shell, so a state of lower energy, perhaps with a gap, may have been missed."]}, "structure": {"cell": {"a": 3.905, "c": 12.922}, "sites": [["Sr", "4e", 0, 0, 0.352], ["Ru", "2a", 0, 0, 0], ["O", "4c", 0, 0.5, 0], ["O", "4e", 0, 0, 0.1633]], "relaxed_in": "rVV10", "starting_structure": "a measured one from the Crystallography Open Database", "before_relaxation": {"space_group": "I4/mmm", "cell": {"a": 3.871, "c": 12.702}, "sites": [["Sr", "4e", 0, 0, 0.3538], ["Ru", "2a", 0, 0, 0], ["O", "4c", 0, 0.5, 0], ["O", "4e", 0, 0, 0.163]]}}, "values": {"volume_Å3_per_atom": 14.07, "density_g_per_cm3": 5.74, "formation_energy_eV_per_atom": -2.327, "band_gap_eV": 0.0, "magnetic_order": "antiferromagnetic", "net_spin_moment_μB_per_formula_unit": 0.0, "largest_atomic_spin_moment_μB": 0.57}, "measured": ["Measured at an unlisted temperature: a = 3.871 Å and c = 12.702 Å (Miwa et al., Journal of the European Ceramic Society, 2007; COD 1542588). The relaxed volume is 3.5% larger. In the measured cell, the relaxed fractional coordinates put every atom within 0.03 Å of its measured place."], "notes_on_the_results": {"notes": ["Relaxed Sr₂RuO₄: space group I4/mmm, 7 atoms in the primitive cell, 14.07 Å³ per atom, 5.74 g/cm³", "Neighbours: Sr has 9 O (1 at 2.44, 4 at 2.73 and 4 at 2.77 Å). Ru has 6 O (4 at 1.95 and 2 at 2.11 Å) [RuO₆ octahedron]. O1 has 2 Ru at 1.95 Å (180° apart) and 4 Sr at 2.73 Å. O2 has 1 Ru at 2.11 Å and 5 Sr (1 at 2.44 and 4 at 2.77 Å). The shortest Sr–Ru distance is 3.36 Å, Sr–Sr 3.82 Å and Ru–Ru 3.90 Å.", "Formation energy: −2.327 eV per atom, from fcc Sr (space group Fm-3m), hcp Ru (space group P6_3/mmc) and O₂ molecules.", "Magnetism: antiferromagnetic, with no net moment. Spins are opposed in 1/4 of the Ru–Ru pairs at 3.90 Å and in half at 5.52 Å. The spins form (101) layers 3.7 Å apart, two up and two down. The pairs that O bridges at over 140° are Ru–O–Ru at 3.90 Å (180°), 1/4 opposed. The moments within atomic spheres, whose radii are about 0.4 of each atom's shortest bond and so grow with it, are Ru ±0.57; O1 ±0.16, ±0.11 and 0.00 μB.", "This is the lowest state found from ten collinear starts. On the structure relaxed from parallel spins, rougher runs with fewer k-points give the states these energies in meV per Ru, by the share of Ru–Ru pairs that are opposed: this order (1/4 at 3.91 Å and 1/4 at 7.03 Å), −5.6; parallel, 0; no moments, +7.2; none at 3.91 Å and all at 7.03 Å, +12.3; all at 3.91 Å and half at 7.03 Å (0.3 μB on Ru), +14.7. With each relaxed and with the full k-points, this state lies 14.3 meV per Ru below parallel spins. The list leaves out further states, from +14.7 up.", "This order strains the crystal by up to 0.2%, which is averaged out in the structure above.", "Band gap (rVV10): none, so it is a metal. The density of states at the Fermi level, averaged over about 0.1 eV, is 0.43 per eV per atom."]}, "run_times": {"this_calculation": ["VASP, rVV10 single point, 29 runs: from 27 s (7 atoms, 75 k-points, spin-polarised, light settings) to 12 min (7 atoms, 512 k-points, spin-polarised) on 16 vCPUs, summing to 58 min.", "VASP, rVV10 single point, 4 runs (28 atoms, spin-polarised): from 7.5 min to 44 min (both of those: 128 k-points, light settings) on 32 vCPUs, summing to 75 min.", "The learned potential PET-OMat, finite-difference Hessian to precondition DFT's relaxation, 7 runs: from 9 s (7 atoms) to 17 s (28 atoms) on 4 vCPUs (AMD EPYC), summing to 87 s.", "VASP, rVV10 relaxation, 5 runs: from 85 s (7 atoms, 243 k-points, 3 steps) to 25 min (14 atoms, 288 k-points, spin-polarised, 4 steps) on 16 vCPUs, summing to 52 min.", "VASP, rVV10 relaxation, 2 runs (28 atoms, spin-polarised): 19 min (60 k-points, 4 steps) and 40 min (144 k-points, 5 steps) on 32 vCPUs.", "VASP, rVV10 single point with band energies (28 atoms, 144 k-points, bands at 111 k-points, spin-polarised): 25 min on 32 vCPUs (Intel Xeon).", "Together these used 114 vCPU-hours."]}}